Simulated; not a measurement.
{"material": "amorphous Hf₀.₉Si₀.₁O₂ on Si₃Ge", "family": "amorphous insulators on silicon, germanium and other cubic channels", "design": {"channel": "Si3Ge", "host": "Hf", "guest": "Si", "share": 0.1, "nitrogen": 0}, "what": "one periodic stack of amorphous Hf₀.₉Si₀.₁O₂ and Si₃Ge(001), with two interfaces", "formula": "Hf34Ge24O92Si68", "method": "A stack is periodic, with two abrupt interfaces on Si₃Ge(001), and has no native oxide, interlayer, hydrogen or fixed charge. The insulator has just enough extra anions to take the electrons of the faces' cut bonds. The channel is an unstrained, ordered cell of eight atoms, and not a random alloy. The insulator was melted and quenched between the faces by the learned potential PET-MAD, with every mass set to 25 u, under restraints that keep the channel whole, its back bonds free of anions, the anions apart and the film unpolarised. Then r²SCAN relaxed it for up to about eight steps at one k-point, with the channel's inner planes held, and lined up the two sides by the potentials at their atoms. The insulator's edges are medians over 6 cells of the glass alone, which PET-MAD quenched and r²SCAN relaxed. They are from PBE0 with 1/ε∞ of exact exchange, in one snapshot of PET-MAD's zero-point and 300 K vibrations. The channel's edges are HSE06's at r²SCAN's lattice, with the valence edge raised as spin–orbit coupling raises r²SCAN's. The code is our DFT code, but for the channel's lattice and spin–orbit shift and the glass's ε∞, which are VASP's.", "check_against_measurements": {"summary": "This method failed its check, against internal photoemission from one group on 12 channels and photoemission from seven groups on silicon. Between channels, a change in the insulator's conduction edge over the channel's valence edge was 0.68 eV off (root mean square), where 0.5 was allowed and predicting no change gives 0.70. A change of insulator was 0.69 eV off for electrons, against 0.64, and 0.87 for holes, against 0.92. Without silica, both were about twice as far off as predicting no change. Against internal photoemission, the conduction edges of insulators other than silica lay 0.5 eV too low on silicon, on average, and 0.5 eV too high on germanium. Barriers for holes were 0.7 eV too high on average, and Al₂O₃'s and HfO₂'s on silicon 0.9 to 2.3 eV too high. Nine of the alloy channels weren't compared, SiGe among them. The channel's gap, which the barrier for electrons subtracts, is unchecked, as are the density, the permittivity and the bonds.", "properties": {}}, "caveats": ["The potential feels no long-range field, and it sets where the ions near the interface end up, and so the interface's dipole. Melting eight pairs again in r²SCAN moved their mean barriers by up to 0.7 eV, and the standard errors leave that out.", "A stack has a gap if r²SCAN gives it over 0.3 eV at its one k-point. The others are averaged in, and the mean is unsound if they are the majority.", "By our own rule, a cell is partly crystallised if its cations' strongest Bragg peak is over half a perfect crystal's. Glassy ones have 0.15 to 0.4 of it, and some lie between.", "The hybrid's gaps of these glasses can miss those of real films by about 2 eV either way. Silica's is 9.9 eV against a measured 8.9 (Afanas'ev and Stesmans, 2000)."], "against_photoemission": "This very pair wasn't compared. In the check's Hf₀.₉Si₀.₁O₂ on Si, the insulator's conduction edge over the channel's valence edge is 0.25 eV below one group's measured value, and the barrier for holes is 0.63 eV above one group's measured value. This design may miss by another amount.", "this_stack": {"electron_barrier_ev": 1.906, "hole_barrier_ev": 3.66, "r2scan_gap_at_one_k_point_ev": 0.898}, "mean_of_all_stacks": {"electron_barrier_ev": 2.022, "hole_barrier_ev": 3.543, "percent_with_a_gap": 90.0}, "partly_crystallised": false, "strongest_bragg_peak_of_the_cations": 0.253, "mean_atom_of_the_channel_faces": {"bonds_to_insulator_anions": 2.125, "bonds_to_insulator_cations": 0.0, "bonds_along_the_face": 0.0, "share_with_under_four_bonds": 0.0}, "largest_force_left_ev_angstrom": 0.082, "quench_ps": 13.8, "structure_from_learned_potential": {"lattice_angstrom": [[10.99, 0.0, 0.0], [0.0, 10.99, 0.0], [0.0, 0.0, 29.693]], "sites_fractional": [["Si", 0.0631, 0.0387, 0.4845], ["Si", 0.2314, 0.2534, 0.4704], ["Si", 0.0373, 0.5261, 0.4638], ["Si", 0.2387, 0.7282, 0.4581], ["Si", 0.5204, 0.0345, 0.4665], ["Si", 0.7452, 0.216, 0.4701], ["Si", 0.5216, 0.5419, 0.4602], ["Si", 0.7339, 0.7369, 0.4606], ["Ge", 0.129, 0.3788, 0.4169], ["Si", 0.3713, 0.1364, 0.4219], ["Ge", 0.116, 0.8826, 0.4217], ["Si", 0.3822, 0.6329, 0.4108], ["Ge", 0.6276, 0.3697, 0.4253], ["Si", 0.8904, 0.1187, 0.4222], ["Ge", 0.622, 0.8839, 0.4188], ["Si", 0.8829, 0.6281, 0.4195], ["Si", 0.9983, 0.2499, 0.3723], ["Ge", 0.2524, 0.0021, 0.3731], ["Si", 0.0007, 0.7528, 0.3713], ["Ge", 0.2543, 0.5018, 0.3684], ["Si", 0.4989, 0.2541, 0.3734], ["Ge", 0.7582, 0.005, 0.372], ["Si", 0.5047, 0.7599, 0.3684], ["Ge", 0.753, 0.497, 0.3737], ["Si", 0.1236, 0.1264, 0.3239], ["Si", 0.3764, 0.3736, 0.3239], ["Si", 0.1236, 0.6264, 0.3239], ["Si", 0.3764, 0.8736, 0.3239], ["Si", 0.6236, 0.1264, 0.3239], ["Si", 0.8764, 0.3736, 0.3239], ["Si", 0.6236, 0.6264, 0.3239], ["Si", 0.8764, 0.8736, 0.3239], ["Si", 0.9986, 0.0014, 0.2786], ["Si", 0.2514, 0.2486, 0.2786], ["Si", 0.9986, 0.5014, 0.2786], ["Si", 0.2514, 0.7486, 0.2786], ["Si", 0.4986, 0.0014, 0.2786], ["Si", 0.7514, 0.2486, 0.2786], ["Si", 0.4986, 0.5014, 0.2786], ["Si", 0.7514, 0.7486, 0.2786], ["Ge", 0.1236, 0.3736, 0.2324], ["Si", 0.3764, 0.1264, 0.2324], ["Ge", 0.1236, 0.8736, 0.2324], ["Si", 0.3764, 0.6264, 0.2324], ["Ge", 0.6236, 0.3736, 0.2324], ["Si", 0.8764, 0.1264, 0.2324], ["Ge", 0.6236, 0.8736, 0.2324], ["Si", 0.8764, 0.6264, 0.2324], ["Si", 0.9986, 0.2486, 0.1851], ["Ge", 0.2514, 0.0014, 0.1851], ["Si", 0.9986, 0.7486, 0.1851], ["Ge", 0.2514, 0.5014, 0.1851], ["Si", 0.4986, 0.2486, 0.1851], ["Ge", 0.7514, 0.0014, 0.1851], ["Si", 0.4986, 0.7486, 0.1851], ["Ge", 0.7514, 0.5014, 0.1851], ["Si", 0.1236, 0.1264, 0.1388], ["Si", 0.3764, 0.3736, 0.1388], ["Si", 0.1236, 0.6264, 0.1388], ["Si", 0.3764, 0.8736, 0.1388], ["Si", 0.6236, 0.1264, 0.1388], ["Si", 0.8764, 0.3736, 0.1388], ["Si", 0.6236, 0.6264, 0.1388], ["Si", 0.8764, 0.8736, 0.1388], ["Si", 0.0016, 0.0005, 0.0938], ["Si", 0.2562, 0.245, 0.0917], ["Si", 0.0029, 0.4997, 0.0947], ["Si", 0.2442, 0.7561, 0.0959], ["Si", 0.4978, 0.0057, 0.0905], ["Si", 0.7494, 0.2494, 0.0944], ["Si", 0.5034, 0.4984, 0.093], ["Si", 0.7517, 0.746, 0.0927], ["Ge", 0.1222, 0.3664, 0.0482], ["Si", 0.3848, 0.1384, 0.0397], ["Ge", 0.1231, 0.8763, 0.0457], ["Si", 0.3737, 0.634, 0.0551], ["Ge", 0.6322, 0.3725, 0.0452], ["Si", 0.8755, 0.1258, 0.0508], ["Ge", 0.618, 0.8669, 0.0466], ["Si", 0.8922, 0.6325, 0.0487], ["Si", 0.9874, 0.2498, 0.0031], ["Ge", 0.2742, 0.9761, 0.9975], ["Si", 0.9983, 0.7599, 0.9964], ["Ge", 0.2262, 0.5322, 0.0102], ["Si", 0.5158, 0.2646, 0.9911], ["Ge", 0.7698, 0.9796, 0.0046], ["Si", 0.4742, 0.7565, 0.0033], ["Ge", 0.8, 0.4764, 0.0041], ["Hf", 0.6251, 0.0792, 0.9028], ["O", 0.7399, 0.9958, 0.5807], ["Hf", 0.4303, 0.6801, 0.7849], ["O", 0.5274, 0.6581, 0.968], ["Hf", 0.595, 0.4036, 0.6278], ["O", 0.8976, 0.3535, 0.983], ["O", 0.3924, 0.7498, 0.6338], ["O", 0.6365, 0.6303, 0.4741], ["O", 0.4747, 0.4943, 0.5862], ["O", 0.0064, 0.7399, 0.5584], ["O", 0.0851, 0.795, 0.7631], ["Hf", 0.8949, 0.137, 0.837], ["O", 0.2068, 0.0007, 0.4988], ["Hf", 0.7893, 0.1253, 0.6275], ["O", 0.2147, 0.3485, 0.8214], ["O", 0.1435, 0.6259, 0.479], ["O", 0.5899, 0.9651, 0.7916], ["O", 0.7426, 0.2158, 0.8734], ["Hf", 0.1171, 0.2343, 0.6434], ["O", 0.6488, 0.3896, 0.7919], ["O", 0.8804, 0.8653, 0.9877], ["Hf", 0.691, 0.0369, 0.7369], ["O", 0.9881, 0.2545, 0.8759], ["O", 0.0162, 0.3448, 0.6829], ["Hf", 0.8818, 0.895, 0.909], ["O", 0.3447, 0.2844, 0.7141], ["Hf", 0.6219, 0.8773, 0.6123], ["O", 0.2783, 0.5259, 0.9536], ["O", 0.6145, 0.7487, 0.6665], ["O", 0.2625, 0.1069, 0.6477], ["O", 0.4327, 0.7421, 0.7227], ["O", 0.9185, 0.8497, 0.8405], ["O", 0.7156, 0.9693, 0.6696], ["O", 0.8947, 0.6409, 0.7073], ["O", 0.1149, 0.6432, 0.9879], ["O", 0.7629, 0.8639, 0.7504], ["O", 0.0401, 0.6108, 0.6408], ["O", 0.0957, 0.1916, 0.4922], ["O", 0.4357, 0.5502, 0.5046], ["Hf", 0.0627, 0.5797, 0.5738], ["O", 0.9547, 0.1823, 0.6066], ["O", 0.5616, 0.317, 0.686], ["O", 0.4647, 0.5478, 0.6707], ["O", 0.7601, 0.0083, 0.9447], ["Hf", 0.0193, 0.4118, 0.8499], ["O", 0.4415, 0.2709, 0.6095], ["O", 0.0092, 0.0328, 0.8941], ["O", 0.155, 0.7782, 0.8652], ["O", 0.8307, 0.4065, 0.7226], ["Si", 0.275, 0.4759, 0.8391], ["O", 0.764, 0.995, 0.86], ["O", 0.5831, 0.7063, 0.8151], ["Hf", 0.5105, 0.3209, 0.7517], ["O", 0.6323, 0.1222, 0.4848], ["O", 0.5113, 0.2228, 0.8813], ["O", 0.0092, 0.5375, 0.7957], ["O", 0.9797, 0.596, 0.8829], ["Hf", 0.8993, 0.4871, 0.6637], ["O", 0.014, 0.4661, 0.515], ["O", 0.0084, 0.0809, 0.7815], ["O", 0.2735, 0.0081, 0.7426], ["O", 0.7953, 0.1656, 0.6942], ["Si", 0.4784, 0.695, 0.6741], ["Hf", 0.806, 0.7997, 0.6861], ["Hf", 0.3163, 0.3746, 0.5754], ["Hf", 0.6362, 0.3528, 0.8575], ["O", 0.0523, 0.1232, 0.696], ["O", 0.7839, 0.1438, 0.7784], ["O", 0.2829, 0.5991, 0.8117], ["Hf", 0.1547, 0.6538, 0.9162], ["O", 0.4705, 0.3805, 0.9619], ["O", 0.4459, 0.9815, 0.5114], ["Hf", 0.0812, 0.7102, 0.6986], ["O", 0.1483, 0.2827, 0.5765], ["O", 0.245, 0.5568, 0.571], ["O", 0.3128, 0.7778, 0.506], ["O", 0.4356, 0.2097, 0.7978], ["O", 0.4979, 0.9494, 0.8952], ["O", 0.2154, 0.9879, 0.9386], ["O", 0.6955, 0.2618, 0.6086], ["O", 0.4004, 0.4314, 0.8642], ["Hf", 0.4504, 0.5392, 0.9262], ["Hf", 0.8766, 0.8643, 0.5553], ["O", 0.9759, 0.9977, 0.5259], ["O", 0.5218, 0.1109, 0.726], ["Hf", 0.0252, 0.7177, 0.8202], ["Hf", 0.9279, 0.2318, 0.7332], ["Hf", 0.7226, 0.8288, 0.8186], ["O", 0.5868, 0.1579, 0.9649], ["O", 0.8011, 0.7964, 0.6157], ["Hf", 0.3163, 0.4637, 0.6979], ["O", 0.38, 0.8566, 0.9818], ["O", 0.187, 0.8505, 0.6792], ["Hf", 0.4304, 0.1733, 0.6664], ["O", 0.6159, 0.5087, 0.8923], ["O", 0.3076, 0.3135, 0.5116], ["O", 0.7919, 0.5561, 0.9535], ["O", 0.1728, 0.4979, 0.8786], ["O", 0.0569, 0.156, 0.9693], ["O", 0.1965, 0.5811, 0.7166], ["O", 0.8178, 0.4415, 0.8517], ["Hf", 0.4121, 0.0215, 0.7839], ["O", 0.7334, 0.508, 0.6408], ["O", 0.43, 0.4828, 0.7566], ["O", 0.2421, 0.3831, 0.6426], ["Hf", 0.0963, 0.9779, 0.735], ["Hf", 0.7886, 0.5965, 0.8908], ["Si", 0.118, 0.1017, 0.9229], ["Hf", 0.9751, 0.2982, 0.5492], ["Hf", 0.3369, 0.2283, 0.8576], ["O", 0.7475, 0.7722, 0.8919], ["Hf", 0.8323, 0.489, 0.7821], ["O", 0.965, 0.8762, 0.6935], ["O", 0.2815, 0.9108, 0.5744], ["O", 0.5466, 0.7721, 0.5661], ["Si", 0.3128, 0.9241, 0.5218], ["O", 0.3465, 0.6978, 0.9029], ["O", 0.9492, 0.4347, 0.595], ["Hf", 0.3389, 0.8757, 0.878], ["O", 0.2137, 0.2017, 0.905], ["O", 0.8248, 0.261, 0.5139], ["O", 0.3158, 0.0493, 0.8436], ["O", 0.7835, 0.7987, 0.5067], ["Hf", 0.3083, 0.922, 0.6382], ["O", 0.4797, 0.9949, 0.6405], ["O", 0.0162, 0.7772, 0.9393], ["O", 0.816, 0.6601, 0.8108], ["Hf", 0.4157, 0.6508, 0.5585], ["O", 0.9361, 0.3176, 0.7951], ["O", 0.374, 0.8422, 0.8127]]}, "structure_after_r2scan": {"lattice_angstrom": [[10.99, 0.0, 0.0], [0.0, 10.99, 0.0], [0.0, 0.0, 29.693]], "sites_fractional": [["Si", 0.0548, 0.0284, 0.4783], ["Si", 0.2273, 0.2457, 0.4675], ["Si", 0.0338, 0.5202, 0.4614], ["Si", 0.2377, 0.721, 0.4554], ["Si", 0.5155, 0.0291, 0.4643], ["Si", 0.7403, 0.2114, 0.4667], ["Si", 0.5194, 0.5368, 0.4573], ["Si", 0.7308, 0.7315, 0.4584], ["Ge", 0.1266, 0.3742, 0.4152], ["Si", 0.368, 0.1318, 0.4203], ["Ge", 0.1168, 0.8753, 0.4205], ["Si", 0.3819, 0.629, 0.409], ["Ge", 0.6246, 0.3655, 0.4245], ["Si", 0.8896, 0.1147, 0.422], ["Ge", 0.6198, 0.8803, 0.4179], ["Si", 0.8812, 0.6255, 0.4184], ["Si", 0.995, 0.2461, 0.3711], ["Ge", 0.2501, 0.9987, 0.3718], ["Si", 0.9989, 0.7502, 0.3703], ["Ge", 0.2519, 0.4997, 0.3675], ["Si", 0.4968, 0.2511, 0.3724], ["Ge", 0.7569, 0.0033, 0.3713], ["Si", 0.503, 0.7577, 0.3674], ["Ge", 0.7505, 0.4956, 0.3729], ["Si", 0.1236, 0.1264, 0.3239], ["Si", 0.3764, 0.3736, 0.3239], ["Si", 0.1236, 0.6264, 0.3239], ["Si", 0.3764, 0.8736, 0.3239], ["Si", 0.6236, 0.1264, 0.3239], ["Si", 0.8764, 0.3736, 0.3239], ["Si", 0.6236, 0.6264, 0.3239], ["Si", 0.8764, 0.8736, 0.3239], ["Si", 0.9986, 0.0014, 0.2786], ["Si", 0.2514, 0.2486, 0.2786], ["Si", 0.9986, 0.5014, 0.2786], ["Si", 0.2514, 0.7486, 0.2786], ["Si", 0.4986, 0.0014, 0.2786], ["Si", 0.7514, 0.2486, 0.2786], ["Si", 0.4986, 0.5014, 0.2786], ["Si", 0.7514, 0.7486, 0.2786], ["Ge", 0.1236, 0.3736, 0.2324], ["Si", 0.3764, 0.1264, 0.2324], ["Ge", 0.1236, 0.8736, 0.2324], ["Si", 0.3764, 0.6264, 0.2324], ["Ge", 0.6236, 0.3736, 0.2324], ["Si", 0.8764, 0.1264, 0.2324], ["Ge", 0.6236, 0.8736, 0.2324], ["Si", 0.8764, 0.6264, 0.2324], ["Si", 0.9986, 0.2486, 0.1851], ["Ge", 0.2514, 0.0014, 0.1851], ["Si", 0.9986, 0.7486, 0.1851], ["Ge", 0.2514, 0.5014, 0.1851], ["Si", 0.4986, 0.2486, 0.1851], ["Ge", 0.7514, 0.0014, 0.1851], ["Si", 0.4986, 0.7486, 0.1851], ["Ge", 0.7514, 0.5014, 0.1851], ["Si", 0.1236, 0.1264, 0.1388], ["Si", 0.3764, 0.3736, 0.1388], ["Si", 0.1236, 0.6264, 0.1388], ["Si", 0.3764, 0.8736, 0.1388], ["Si", 0.6236, 0.1264, 0.1388], ["Si", 0.8764, 0.3736, 0.1388], ["Si", 0.6236, 0.6264, 0.1388], ["Si", 0.8764, 0.8736, 0.1388], ["Si", 0.0008, 0.9997, 0.0933], ["Si", 0.2545, 0.2453, 0.0915], ["Si", 0.0024, 0.5003, 0.0943], ["Si", 0.2442, 0.7545, 0.0953], ["Si", 0.4974, 0.0042, 0.0901], ["Si", 0.7485, 0.2493, 0.0941], ["Si", 0.5028, 0.4977, 0.0927], ["Si", 0.7504, 0.7466, 0.0924], ["Ge", 0.1193, 0.365, 0.0472], ["Si", 0.3805, 0.135, 0.039], ["Ge", 0.118, 0.8711, 0.0445], ["Si", 0.3713, 0.63, 0.0535], ["Ge", 0.6282, 0.3698, 0.0439], ["Si", 0.8723, 0.1237, 0.05], ["Ge", 0.6152, 0.8643, 0.0448], ["Si", 0.8879, 0.6303, 0.0478], ["Si", 0.982, 0.2493, 0.0025], ["Ge", 0.2702, 0.9714, 0.9972], ["Si", 0.9942, 0.7543, 0.9943], ["Ge", 0.2223, 0.529, 0.0089], ["Si", 0.51, 0.259, 0.9907], ["Ge", 0.7676, 0.9768, 0.0036], ["Si", 0.4692, 0.753, 0.0015], ["Ge", 0.7961, 0.4734, 0.0041], ["Hf", 0.6152, 0.0723, 0.9013], ["O", 0.7343, 0.9851, 0.578], ["Hf", 0.4244, 0.6663, 0.7824], ["O", 0.5192, 0.6557, 0.9648], ["Hf", 0.5855, 0.3908, 0.6255], ["O", 0.893, 0.3522, 0.9809], ["O", 0.3816, 0.7359, 0.6312], ["O", 0.6347, 0.6238, 0.4713], ["O", 0.4686, 0.4808, 0.5823], ["O", 0.9995, 0.7266, 0.5553], ["O", 0.0719, 0.7834, 0.7607], ["Hf", 0.8811, 0.1264, 0.835], ["O", 0.2027, 0.9956, 0.4955], ["Hf", 0.7829, 0.1137, 0.6251], ["O", 0.2081, 0.3372, 0.8184], ["O", 0.1418, 0.6184, 0.4753], ["O", 0.5813, 0.9519, 0.7884], ["O", 0.7292, 0.2072, 0.8699], ["Hf", 0.109, 0.2232, 0.6409], ["O", 0.6363, 0.3782, 0.7902], ["O", 0.8788, 0.8641, 0.9843], ["Hf", 0.6826, 0.0256, 0.7344], ["O", 0.9728, 0.2454, 0.8729], ["O", 0.0074, 0.3326, 0.6804], ["Hf", 0.8726, 0.8871, 0.9083], ["O", 0.336, 0.2723, 0.7112], ["Hf", 0.6156, 0.8668, 0.6093], ["O", 0.2683, 0.5157, 0.9511], ["O", 0.6062, 0.7356, 0.6625], ["O", 0.2543, 0.0949, 0.6449], ["O", 0.4269, 0.7273, 0.72], ["O", 0.9102, 0.8447, 0.8381], ["O", 0.7057, 0.9589, 0.667], ["O", 0.8848, 0.6309, 0.7037], ["O", 0.1102, 0.6385, 0.9854], ["O", 0.7565, 0.855, 0.7477], ["O", 0.0314, 0.6002, 0.6386], ["O", 0.092, 0.1841, 0.4874], ["O", 0.4326, 0.545, 0.5015], ["Hf", 0.0559, 0.5678, 0.5721], ["O", 0.9476, 0.1704, 0.6033], ["O", 0.5538, 0.3042, 0.6837], ["O", 0.4574, 0.534, 0.6669], ["O", 0.7494, 0.0001, 0.9431], ["Hf", 0.0095, 0.402, 0.8476], ["O", 0.4337, 0.2581, 0.6071], ["O", 0.9996, 0.0242, 0.8941], ["O", 0.1454, 0.7671, 0.8625], ["O", 0.8217, 0.3963, 0.7203], ["Si", 0.2681, 0.4639, 0.837], ["O", 0.7533, 0.9866, 0.8582], ["O", 0.5793, 0.6925, 0.8109], ["Hf", 0.5018, 0.3066, 0.7492], ["O", 0.6278, 0.1171, 0.4816], ["O", 0.4992, 0.2123, 0.8787], ["O", 0.9994, 0.5259, 0.7933], ["O", 0.9707, 0.585, 0.8806], ["Hf", 0.8918, 0.4754, 0.6611], ["O", 0.0091, 0.4584, 0.5124], ["O", 0.9966, 0.0717, 0.7782], ["O", 0.2647, 0.9936, 0.7399], ["O", 0.7902, 0.1526, 0.6917], ["Si", 0.4704, 0.6818, 0.6708], ["Hf", 0.7982, 0.7899, 0.6836], ["Hf", 0.3098, 0.3625, 0.5731], ["Hf", 0.6226, 0.3454, 0.8559], ["O", 0.0455, 0.1117, 0.6934], ["O", 0.7725, 0.1345, 0.7759], ["O", 0.2774, 0.5857, 0.8089], ["Hf", 0.1453, 0.6425, 0.914], ["O", 0.4634, 0.3735, 0.9604], ["O", 0.4408, 0.9747, 0.5088], ["Hf", 0.0721, 0.699, 0.6968], ["O", 0.1428, 0.2698, 0.5736], ["O", 0.2378, 0.5456, 0.5684], ["O", 0.308, 0.7717, 0.5035], ["O", 0.4241, 0.1954, 0.7946], ["O", 0.4886, 0.9421, 0.891], ["O", 0.2062, 0.9824, 0.9386], ["O", 0.6858, 0.2472, 0.6067], ["O", 0.3938, 0.4207, 0.862], ["Hf", 0.4419, 0.5322, 0.9255], ["Hf", 0.8741, 0.856, 0.5528], ["O", 0.9721, 0.9864, 0.5217], ["O", 0.5124, 0.098, 0.7232], ["Hf", 0.0121, 0.7079, 0.8186], ["Hf", 0.92, 0.2206, 0.7313], ["Hf", 0.7153, 0.8197, 0.8166], ["O", 0.5792, 0.1546, 0.9621], ["O", 0.7952, 0.7872, 0.6133], ["Hf", 0.3087, 0.4523, 0.6957], ["O", 0.3751, 0.853, 0.9793], ["O", 0.1765, 0.8381, 0.6761], ["Hf", 0.422, 0.16, 0.6638], ["O", 0.6067, 0.5012, 0.8909], ["O", 0.3032, 0.3051, 0.5091], ["O", 0.7841, 0.5532, 0.9529], ["O", 0.1646, 0.4873, 0.8756], ["O", 0.0501, 0.1572, 0.9675], ["O", 0.188, 0.5697, 0.713], ["O", 0.8061, 0.4345, 0.8493], ["Hf", 0.403, 0.0074, 0.7816], ["O", 0.7271, 0.4923, 0.6372], ["O", 0.4244, 0.4709, 0.7527], ["O", 0.2339, 0.3718, 0.6401], ["Hf", 0.0862, 0.9665, 0.7327], ["Hf", 0.7788, 0.5864, 0.8903], ["Si", 0.1085, 0.0936, 0.9227], ["Hf", 0.971, 0.287, 0.5457], ["Hf", 0.3263, 0.2151, 0.8546], ["O", 0.7407, 0.7624, 0.8886], ["Hf", 0.8222, 0.4787, 0.7801], ["O", 0.9564, 0.8672, 0.6899], ["O", 0.2748, 0.9036, 0.5718], ["O", 0.538, 0.7614, 0.5639], ["Si", 0.3065, 0.9184, 0.5192], ["O", 0.3375, 0.6877, 0.9], ["O", 0.9447, 0.4218, 0.5927], ["Hf", 0.33, 0.8647, 0.8753], ["O", 0.2002, 0.191, 0.9006], ["O", 0.8189, 0.254, 0.5113], ["O", 0.3038, 0.0359, 0.8402], ["O", 0.7789, 0.7913, 0.5051], ["Hf", 0.2998, 0.9098, 0.6356], ["O", 0.4712, 0.9818, 0.6377], ["O", 0.0065, 0.7657, 0.9367], ["O", 0.8123, 0.6537, 0.8066], ["Hf", 0.4079, 0.6393, 0.5562], ["O", 0.9263, 0.3087, 0.7926], ["O", 0.3684, 0.8285, 0.8105]]}, "definitions": "The barrier for holes is the channel's valence edge less the insulator's, and that for electrons is the insulator's conduction edge less the channel's. By our own rule, the glass's valence edge passes over one filled level for every 20 anions, which in oxides usually puts it 0.2 to 0.7 eV under the highest, and with nitrogen can put it further. Its conduction edge passes over up to as many empty levels that are spread over fewer than ten atoms.", "run_times": ["r²SCAN and HSE06 on the channel's crystal in our DFT code (8 atoms): 120 s on 16 vCPUs (Intel Xeon).", "melt, quench and vibrations of the glass with PET-MAD, 6 runs (99 atoms): 1,576 to 2,757 s each on 4 vCPUs (AMD EPYC).", "r²SCAN relaxation of the glass in our DFT code, 6 runs (99 atoms): 158 to 299 s each on 16 vCPUs (AMD EPYC, Intel Xeon).", "levels of the glass in our DFT code, once with HSE06 and twice with dielectric-dependent PBE0, 6 runs (99 atoms): 419 to 753 s each on 16 vCPUs (AMD EPYC, Intel Xeon).", "melt and quench of the insulator on the channel with PET-MAD, 10 runs (218 atoms): 478 to 1,137 s each on 16 vCPUs (AMD EPYC, Intel Xeon).", "r²SCAN relaxation of the stack in our DFT code, 10 runs (218 atoms): 146 to 485 s each on 16 vCPUs (AMD EPYC, Intel Xeon)."]}